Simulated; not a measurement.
{"formula": "Cr3PdN", "space_group": "P-4m2", "property": "relaxed structure and formation energy", "method": {"name": "r²SCAN", "program": "dft", "known_error": "On magnetic metals in our tests, it missed measured formation enthalpies by 0.08 eV per atom and volumes by 2% on average. Its competing phases and elements may have used one too. Put on one zero, their energies agreed within 0.13 meV per atom in nine of ten, but about one magnetic run in fifty ended in another state."}, "notes": ["A learned potential took the relaxation's first steps, and DFT finished it. No distortion of lower symmetry was looked for, except any that an order of spins or orbitals brings, so the crystal may be unstable against one.", "The hull is built from a list of measured and predicted phases of these elements, in the same method. Most of those were relaxed by a learned potential and then loosely by DFT, which in a few left the potential's cell as it was.", "In our tests the cohesive energies of 22 transition metals missed by 0.4 eV per atom on average, and a compound carries its elements' errors in proportion.", "The states at the Fermi level are averaged over about 0.1 eV.", "A label such as Cr1 counts that element's sites, in the structure's order.", "A non-collinear magnetic order, of which none was calculated, may be lower.", "r²SCAN can give a metal moments that are too large, or that the real one lacks, and can choose the wrong order.", "r²SCAN's large moments on Cr made several metals' volumes over 5% too large in our tests.", "r²SCAN puts the magnetic metals Cr, Fe and Co too low in energy beside many of their compounds, so this crystal's energy above the hull may be too high."], "structure": {"cell": {"a": 3.943, "c": 4.037}, "sites": [["Cr", "1a", 0, 0, 0], ["Cr", "2g", 0, 0.5, 0.4733], ["Pd", "1b", 0.5, 0.5, 0], ["N", "1d", 0, 0, 0.5]], "relaxed_in": "r²SCAN", "before_relaxation": {"source": "a calculated one from the Materials Project", "space_group": "Pm-3m", "cell": {"a": 3.84}, "sites": [["Cr", "3c", 0, 0.5, 0.5], ["Pd", "1a", 0, 0, 0], ["N", "1b", 0.5, 0.5, 0.5]]}}, "values": {"formation_energy_eV_per_atom": -0.381, "energy_above_hull_meV_per_atom": 24, "cohesive_energy_eV_per_atom": 4.25, "band_gap_eV": 0.0, "states_at_fermi_level_per_eV_per_atom": 0.58, "unenhanced_sommerfeld_coefficient_mJ_per_K2_per_mol_of_atoms": 1.37, "density_g_per_cm3": 7.31, "volume_Å3_per_atom": 12.55, "magnetic_order": "antiferromagnetic", "kind_of_order_is_decided_in_this_method": true, "net_moment_μB_per_formula_unit": 0.0, "dimensions_of_bonding": 3, "is_polar": false, "nearest_neighbours_Å": {"Cr–N": 1.97, "Cr–Pd": 2.75}, "neighbours": {"Cr1": "2 N at 2.02 Å (180° apart), 8 Cr (4 at 2.75 and 4 at 2.90 Å) and 4 Pd at 2.79 Å", "Cr2": "2 N at 1.97 Å (174° apart), 8 Cr (2 at 2.75, 4 at 2.80 and 2 at 2.90 Å) and 4 Pd (2 at 2.75 and 2 at 2.90 Å)", "Pd": "12 Cr (4 at 2.75, 4 at 2.79 and 4 at 2.90 Å) [cuboctahedron]", "N": "6 Cr (4 at 1.97 and 2 at 2.02 Å) [NCr₆ octahedron, angles 87 to 93°]"}, "shortest_distances_of_other_pairs_Å": {"Pd–Pd": 3.94}, "lowest_mixture_of_other_formulas": [{"formula": "CrN", "space_group": "Fm-3m", "share_of_atoms": 0.4, "formation_energy_eV_per_atom": -0.862, "structure_is_from": "the Materials Project"}, {"formula": "CrPd", "space_group": "P4/mmm", "share_of_atoms": 0.4, "formation_energy_eV_per_atom": -0.149, "structure_is_by_analogy": true}, {"formula": "Cr", "share_of_atoms": 0.2}], "energy_above_that_mixture_meV_per_atom": 24}, "notes_on_the_results": {"notes": ["The crystal's relaxation began in space group Pm-3m with 5 atoms in the primitive cell, and didn't keep that symmetry.", "The formation energy is relative to antiferromagnetic bcc Cr, fcc Pd (ferromagnetic in r²SCAN, unlike the real metal; the moments lower it by about 10 meV per atom) and N₂ molecules.", "No other structure of this formula was found to lie lower."]}, "run_times": {"relaxation_and_ground_state": ["r²SCAN single point, 25 runs: from 5 s (5 atoms, 256 k-points, spin-polarised) to 20 s (10 atoms, 432 k-points, spin-polarised, light settings) on 4 vCPUs (AMD EPYC), summing to 4.5 min.", "r²SCAN single point, 2 runs (10 atoms, 1,024 k-points, spin-polarised): 12 to 14 s each on 16 vCPUs (AMD EPYC).", "r²SCAN relaxation, 2 runs (5 atoms, 686 k-points, spin-polarised, 9 steps): 13 to 14 s each on 4 vCPUs (AMD EPYC).", "r²SCAN relaxation, 2 runs (10 atoms, spin-polarised): 10 s (7×7×7 k-mesh, 6 steps) and 13 s (300 k-points, 5 steps) on 16 vCPUs (AMD EPYC).", "r²SCAN single point with band energies (10 atoms, 1,024 k-points, bands at 178 k-points, spin-polarised): 31 s on 16 vCPUs (AMD EPYC).", "Together these used 41 vCPU-minutes."]}}